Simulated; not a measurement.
{"formula": "YPbSn", "space_group": "Cmcm", "property": "plasma frequency and Fermi velocity", "method": {"name": "r²SCAN", "program": "The DFT code and BoltzTraP2 26.3.1", "known_error": "In our tests on 28 metals, its plasma frequencies missed the measured ones by 13% in the median and were mostly too high, most of all in the magnets Fe and FeSn, at 1.7 and 2.6 times the measured."}, "notes": ["BoltzTraP2 interpolated the bands from 572 irreducible k-points. The sums over the Fermi surface are at 300 K, without spin–orbit coupling. The plasma frequency is Drude's, unscreened. All electrons are taken to have one mean free path λ, which isn't calculated. Correlations that make electrons heavier are left out."], "caution": "The crystal's structure or ground state is in some doubt; see the notes after the results.", "structure": {"cell": {"a": 4.505, "b": 16.71, "c": 4.393}, "sites": [["Y", "4c", 0, 0.0957, 0.25], ["Pb", "4c", 0, 0.747, 0.25], ["Sn", "4c", 0, 0.4385, 0.25]], "relaxed_in": "r²SCAN", "starting_structure": "a calculated one from the Alexandria database"}, "values": {"plasma_frequency_eV": 5.39, "rms_fermi_velocity_1e5_m_per_s": 8.46, "resistivity_times_mean_free_path_1e-16_ohm_m2": 15.2, "lowest_plasma_frequency_eV": 4.64, "highest_plasma_frequency_eV": 6.19, "resistivity_times_mean_free_path_along_best_axis_1e-16_ohm_m2": 12.1, "resistivity_times_mean_free_path_along_worst_axis_1e-16_ohm_m2": 18.3}, "ground_state": {"method": "r²SCAN", "program": "dft", "energy_above_hull_meV_per_atom": 0, "magnetic_order": "none"}, "notes_on_the_results": {"notes": ["The plasma frequency is 6.19 eV along c, 5.25 along a and 4.64 along b, with a root mean square of 5.39. On their own k-mesh, these sums have 0.43 states per eV and atom at the Fermi level.", "The resistivity times λ is 12.1 × 10⁻¹⁶ Ω m² along c, 16.7 along a and 18.3 along b, with a harmonic mean of 15.2.", "The remaining notes are on the crystal's structure and ground state.", "Learned potentials relaxed some other structures of this formula and put them higher, and DFT didn't calculate them, so one may still be lower."]}, "run_times": {"this_property": ["r²SCAN single point with band energies (6 atoms, 280 k-points, bands at 88 k-points): 15 s on 4 vCPUs (Intel Xeon).", "r²SCAN single point with band energies, 4 runs (6 atoms, 280 k-points): from 7 s (bands at 320 k-points) to 14 s (bands at 572 k-points) on 16 vCPUs (Intel Xeon), summing to 40 s.", "BoltzTraP2, band interpolation and Boltzmann transport, 3 runs (6 atoms, 4 bands): from 7 s (88 irreducible k-points) to 12 s (572 irreducible k-points) on 4 vCPUs (Intel Xeon), summing to 27 s.", "Together these used 13 vCPU-minutes."]}}